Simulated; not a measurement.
{"formula": "Ca3Ni2Zn3", "space_group": "Pnma", "property": "electric field gradients and quadrupole couplings", "method": {"name": "r²SCAN", "program": "our DFT code", "known_error": "In our tests on 74 crystals, 83 quadrupole couplings of various elements lay typically 10% from the measured ones, and within 25% four times in five, though small ones can be far off."}, "notes": ["The gradients are for atoms at rest. Vzz is the tensor's principal value of largest size. A coupling is the size of eQVzz/h, for the isotope's tabulated quadrupole moment Q (Stone, IAEA, INDC(NDS)-0833, 2021). A site's number counts its element's sites in the structure's order.", "The gradient at Ni is less sure than the known error says. In our repeats of gradients over 0.3 × 10²¹ V/m² that passed our other checks, our DFT code's and VASP's sizes differed by over a quarter at 17 of 48 sites of Ni and 12 of 44 of Ir, against 4% of all others."], "caution": "Some of these results are doubtful; see the notes after them.", "values": {"sites": {"Ca1": {"Vzz_1e21_V_per_m2": 2.75, "asymmetry": 0.13, "isotope": "43Ca", "quadrupole_coupling_size_MHz": 2.71, "highest_NQR_line_MHz": 0.58}, "Ca2": {"Vzz_1e21_V_per_m2": -2.31, "asymmetry": 0.42, "isotope": "43Ca", "quadrupole_coupling_size_MHz": 2.28, "highest_NQR_line_MHz": 0.48}, "Ni": {"Vzz_1e21_V_per_m2": 1.64, "asymmetry": 0.98, "isotope": "61Ni", "quadrupole_coupling_size_MHz": 6.44, "highest_NQR_line_MHz": 3.71}, "Zn1": {"Vzz_1e21_V_per_m2": -7.14, "asymmetry": 0.65, "Vzz_axis": "along b", "isotope": "67Zn", "quadrupole_coupling_size_MHz": 21.1, "highest_NQR_line_MHz": 5.91}, "Zn2": {"Vzz_1e21_V_per_m2": 6.06, "asymmetry": 0.46, "Vzz_axis": "at 86° to its shortest bond (to Ni)", "isotope": "67Zn", "quadrupole_coupling_size_MHz": 17.9, "highest_NQR_line_MHz": 5.16}}}, "structure": {"cell": {"a": 7.743, "b": 14.821, "c": 5.659}, "sites": [["Ca", "4c", 0.1839, 0.25, 0.1188], ["Ca", "8d", 0.0404, 0.1067, 0.6166], ["Ni", "8d", 0.1205, 0.6019, 0.8866], ["Zn", "4c", 0.3377, 0.25, 0.5823], ["Zn", "8d", 0.1699, 0.0377, 0.1111]], "relaxed_in": "r²SCAN", "starting_structure": "a calculated one from the Alexandria database"}, "ground_state": {"method": "r²SCAN", "program": "our DFT code", "energy_above_hull_meV_per_atom": 2, "magnetic_order": "none"}, "notes_on_the_results": {"notes": ["At Ca1, Ca2 and Ni, a coarser mesh of k-points may change the gradient by up to a quarter, or by 0.04 × 10²¹ V/m² where it is small.", "Where the asymmetry is near 1, Vzz's sign and axis say little."]}, "run_times": {"this_property": ["Our DFT code, r²SCAN single point with electric field gradients, 2 runs (32 atoms): 34 s (168 k-points) and 47 s (80 k-points) on 16 vCPUs."]}}